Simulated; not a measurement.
{"formula": "SrIrP", "space_group": "P2_13", "property": "plasma frequency and Fermi velocity", "method": {"name": "r²SCAN", "program": "The DFT code and BoltzTraP2 26.3.1", "known_error": "In our tests on 28 metals, its plasma frequencies missed the measured ones by 13% in the median and were mostly too high, most of all in the magnets Fe and FeSn, at 1.7 and 2.6 times the measured."}, "notes": ["BoltzTraP2 interpolated the bands from 152 irreducible k-points. The sums over the Fermi surface are at 300 K, without spin–orbit coupling. The plasma frequency is Drude's, unscreened. All electrons are taken to have one mean free path λ, which isn't calculated. Correlations that make electrons heavier are left out."], "structure": {"cell": {"a": 6.342}, "sites": [["Sr", "4a", 0.1214, 0.1214, 0.1214], ["Ir", "4a", 0.4082, 0.4082, 0.4082], ["P", "4a", 0.8401, 0.8401, 0.8401]], "relaxed_in": "r²SCAN", "starting_structure": "a calculated one from the Materials Project"}, "values": {"plasma_frequency_eV": 2.59, "rms_fermi_velocity_1e5_m_per_s": 5.12, "resistivity_times_mean_free_path_1e-16_ohm_m2": 37.8}, "ground_state": {"method": "r²SCAN", "program": "dft", "energy_above_hull_meV_per_atom": 0, "magnetic_order": "none"}, "run_times": {"this_property": ["r²SCAN single point with band energies (12 atoms, 250 k-points, bands at 35 k-points): 17 s on 4 vCPUs (AMD EPYC).", "r²SCAN single point with band energies, 4 runs (12 atoms, 250 k-points): from 14 s (bands at 60 k-points) to 60 s (bands at 320 k-points) on 16 vCPUs, summing to 2.6 min.", "BoltzTraP2, band interpolation and Boltzmann transport, 3 runs (12 atoms, 5 bands): from 4 s (35 irreducible k-points) to 4 s (152 irreducible k-points) on 4 vCPUs (AMD EPYC), summing to 12 s.", "Together these used 44 vCPU-minutes."]}}